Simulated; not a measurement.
{"material": "amorphous Be₀.₉Si₀.₁O₁.₁ on monolayer WS₂", "family": "amorphous insulators on monolayer channels", "design": {"channel": "WS2", "host": "Be", "guest": "Si", "share": 0.1, "nitrogen": 0}, "what": "one cell of amorphous Be₀.₉Si₀.₁O₁.₁", "formula": "Be62O76Si7", "method": "Quenched from the melt with the learned potential PET-MAD, which also gave the vibrations, and relaxed with its cell in r²SCAN (our DFT code). The gap with vibrations is from one snapshot, so its difference from the gap at rest is noisy. A gap is at Γ. It passes over one filled level for every 20 anions, and up to as many empty ones that are spread over fewer than ten atoms. The optical permittivity is from r²SCAN in VASP.", "check_against_measurements": {"summary": "This method failed its check, against 20 barriers for holes by photoemission on MoS₂ and WS₂ of one or more layers. A change of insulator was 1.31 eV off (root mean square), where 0.5 was allowed and predicting no change gives 1.28. The values were 1.0 eV off, and the worst, one each of TiO₂ and ZnO, 2.5 eV. Three changes of channel on silica were 0.95 eV off, against 0.57. Six conduction edges by internal photoemission were from 0.4 eV too low to 1.4 eV too high. These figures are from before hydrogen was tethered to the anions in the melt. The channel's gap, which the barrier for electrons subtracts, is unchecked, as are the density, the permittivity and the bonds.", "properties": {}}, "caveats": ["By our own rule, a cell is partly crystallised if its cations' strongest Bragg peak is over half a perfect crystal's. Glassy ones have 0.15 to 0.4 of it, and some lie between.", "The hybrid's gaps of these glasses can miss those of real films by about 2 eV either way. Silica's is 9.9 eV against a measured 8.9 (Afanas'ev and Stesmans, 2000)."], "quench_ps": 15.0, "partly_crystallised": false, "density_g_cm3": 2.493, "optical_permittivity_zz": 2.65, "gap_ev": {"r2scan": 5.577, "hse06": 6.731, "dielectric_dependent_pbe0": 8.772, "dielectric_dependent_pbe0_with_vibrations": 8.424}, "cations": {"Be": {"anions_around": 3.597, "median_bond_angstrom": 1.602}, "Si": {"anions_around": 4.0, "median_bond_angstrom": 1.635}}, "largest_force_left_ev_angstrom": 0.038, "structure_from_learned_potential": {"lattice_angstrom": [[10.968, 0.0, 0.0], [0.0, 10.968, 0.0], [0.0, 0.0, 10.968]], "sites_fractional": [["O", 0.4073, 0.7456, 0.9916], ["O", 0.7171, 0.8118, 0.2769], ["O", 0.6056, 0.2283, 0.2444], ["Be", 0.6793, 0.8288, 0.5913], ["O", 0.5987, 0.8779, 0.0754], ["O", 0.9937, 0.3115, 0.0959], ["Be", 0.9286, 0.6541, 0.8415], ["Be", 0.8169, 0.8983, 0.2434], ["O", 0.1728, 0.881, 0.2672], ["Be", 0.272, 0.6749, 0.0076], ["Be", 0.1894, 0.3756, 0.2022], ["Be", 0.7395, 0.2067, 0.9202], ["Be", 0.6605, 0.7064, 0.3511], ["Si", 0.4007, 0.7457, 0.3954], ["Be", 0.4302, 0.0645, 0.1824], ["Be", 0.3107, 0.4161, 0.98], ["Be", 0.1326, 0.781, 0.7778], ["O", 0.7877, 0.3802, 0.1955], ["Be", 0.7686, 0.5592, 0.6739], ["Be", 0.3634, 0.7419, 0.6585], ["O", 0.0978, 0.8985, 0.0436], ["Be", 0.8584, 0.4182, 0.8454], ["O", 0.522, 0.4323, 0.4701], ["O", 0.9595, 0.5171, 0.865], ["Be", 0.0739, 0.4562, 0.8101], ["Be", 0.1555, 0.48, 0.5951], ["Be", 0.7414, 0.8185, 0.7702], ["Be", 0.0134, 0.5183, 0.261], ["O", 0.7899, 0.1349, 0.7786], ["Be", 0.5652, 0.6513, 0.5584], ["Be", 0.8623, 0.3498, 0.0752], ["O", 0.8141, 0.8513, 0.636], ["O", 0.3191, 0.0867, 0.2856], ["O", 0.4557, 0.4124, 0.7119], ["O", 0.2649, 0.2442, 0.7145], ["Be", 0.5036, 0.5404, 0.7484], ["Be", 0.8992, 0.0458, 0.0577], ["O", 0.1924, 0.1234, 0.965], ["Be", 0.8149, 0.5265, 0.265], ["O", 0.242, 0.0268, 0.5982], ["O", 0.3238, 0.548, 0.951], ["O", 0.9456, 0.7191, 0.9772], ["O", 0.8726, 0.6166, 0.5735], ["O", 0.3921, 0.8891, 0.6695], ["O", 0.6312, 0.2727, 0.6334], ["O", 0.1469, 0.2473, 0.2514], ["Be", 0.9992, 0.9211, 0.4288], ["O", 0.9256, 0.2173, 0.3317], ["Be", 0.5138, 0.9427, 0.7345], ["O", 0.4739, 0.9664, 0.8993], ["Be", 0.133, 0.7248, 0.543], ["O", 0.4274, 0.6879, 0.5314], ["O", 0.3746, 0.9356, 0.1318], ["Be", 0.0961, 0.3049, 0.999], ["Be", 0.9075, 0.0722, 0.2807], ["O", 0.6175, 0.5513, 0.6469], ["O", 0.2774, 0.4526, 0.5002], ["Be", 0.8724, 0.621, 0.0583], ["Be", 0.5026, 0.0975, 0.9389], ["O", 0.3788, 0.312, 0.913], ["O", 0.2138, 0.7725, 0.6491], ["O", 0.6501, 0.7385, 0.4939], ["O", 0.3479, 0.3177, 0.3266], ["Be", 0.2044, 0.7455, 0.2363], ["Be", 0.8988, 0.3621, 0.6194], ["O", 0.8126, 0.425, 0.7117], ["Be", 0.5078, 0.2837, 0.9847], ["Be", 0.6533, 0.3317, 0.1721], ["O", 0.2261, 0.3447, 0.0651], ["Be", 0.6487, 0.4538, 0.4023], ["O", 0.2793, 0.6751, 0.3431], ["O", 0.0209, 0.4155, 0.5854], ["O", 0.3947, 0.6464, 0.7633], ["Be", 0.9743, 0.524, 0.4972], ["O", 0.997, 0.7393, 0.7413], ["O", 0.543, 0.0053, 0.2663], ["Be", 0.2097, 0.5459, 0.3938], ["Si", 0.4582, 0.8799, 0.0231], ["O", 0.9504, 0.9184, 0.2991], ["Be", 0.6275, 0.4968, 0.0069], ["Be", 0.3033, 0.2088, 0.0033], ["O", 0.9927, 0.0815, 0.1616], ["Be", 0.8762, 0.8394, 0.9814], ["O", 0.6907, 0.5645, 0.3267], ["Be", 0.9444, 0.1728, 0.464], ["O", 0.1919, 0.1968, 0.4786], ["O", 0.0176, 0.807, 0.5139], ["O", 0.7708, 0.0458, 0.2756], ["O", 0.9247, 0.4732, 0.3646], ["Be", 0.5438, 0.1646, 0.5717], ["O", 0.7665, 0.0899, 0.004], ["O", 0.509, 0.7475, 0.2977], ["O", 0.4138, 0.2292, 0.5318], ["O", 0.1498, 0.489, 0.2729], ["Be", 0.0621, 0.9386, 0.1925], ["Si", 0.2506, 0.2032, 0.3432], ["Be", 0.2584, 0.5966, 0.8153], ["O", 0.9191, 0.5838, 0.1796], ["O", 0.8045, 0.3331, 0.9456], ["O", 0.1803, 0.6909, 0.1128], ["Si", 0.641, 0.1062, 0.3146], ["Be", 0.9036, 0.1557, 0.6912], ["Be", 0.7216, 0.247, 0.521], ["O", 0.592, 0.1997, 0.8897], ["O", 0.5653, 0.5663, 0.8898], ["Be", 0.6947, 0.6258, 0.892], ["Be", 0.2962, 0.9454, 0.2825], ["Be", 0.0962, 0.7511, 0.0126], ["Be", 0.6362, 0.1707, 0.7433], ["O", 0.8651, 0.2256, 0.571], ["O", 0.7816, 0.893, 0.8865], ["O", 0.1619, 0.9286, 0.8141], ["Be", 0.8472, 0.3446, 0.3362], ["Be", 0.8296, 0.0337, 0.8721], ["Be", 0.2894, 0.1801, 0.5915], ["Si", 0.3913, 0.3643, 0.4627], ["O", 0.3571, 0.889, 0.416], ["O", 0.4352, 0.1552, 0.055], ["Si", 0.92, 0.752, 0.6133], ["O", 0.0059, 0.0482, 0.4842], ["Be", 0.0171, 0.2191, 0.205], ["O", 0.7396, 0.353, 0.4299], ["Be", 0.5907, 0.862, 0.234], ["Be", 0.3451, 0.9448, 0.5436], ["O", 0.7797, 0.6679, 0.7913], ["Be", 0.5673, 0.4034, 0.6232], ["Be", 0.7177, 0.9461, 0.026], ["Si", 0.1128, 0.0022, 0.9357], ["O", 0.742, 0.5829, 0.0155], ["O", 0.1107, 0.5953, 0.4956], ["Be", 0.2511, 0.9267, 0.7028], ["O", 0.5764, 0.3827, 0.063], ["Be", 0.438, 0.6363, 0.9043], ["O", 0.6121, 0.8389, 0.7156], ["Be", 0.3651, 0.325, 0.7692], ["O", 0.0866, 0.3246, 0.8606], ["Be", 0.134, 0.2322, 0.7646], ["O", 0.9673, 0.0377, 0.9221], ["O", 0.5456, 0.0745, 0.685], ["O", 0.0458, 0.1469, 0.6937], ["O", 0.6416, 0.129, 0.4625], ["O", 0.18, 0.7063, 0.8901], ["O", 0.8417, 0.9079, 0.0964], ["O", 0.1806, 0.5111, 0.7355], ["Be", 0.1104, 0.0931, 0.5707]]}, "structure_after_r2scan": {"lattice_angstrom": [[10.996, -0.015, 0.119], [-0.015, 11.007, -0.105], [0.119, -0.105, 10.851]], "sites_fractional": [["O", 0.4023, 0.747, 0.9924], ["O", 0.7164, 0.8076, 0.27], ["O", 0.611, 0.2258, 0.242], ["Be", 0.6815, 0.8304, 0.5891], ["O", 0.5972, 0.8758, 0.0717], ["O", 0.9958, 0.3041, 0.0971], ["Be", 0.9274, 0.6549, 0.8397], ["Be", 0.8167, 0.8952, 0.2425], ["O", 0.1707, 0.8843, 0.2727], ["Be", 0.2667, 0.6762, 0.0083], ["Be", 0.1873, 0.3722, 0.2022], ["Be", 0.7405, 0.2058, 0.9219], ["Be", 0.661, 0.7042, 0.3467], ["Si", 0.4009, 0.7447, 0.3922], ["Be", 0.4313, 0.0652, 0.1856], ["Be", 0.3105, 0.4168, 0.9811], ["Be", 0.1326, 0.781, 0.7765], ["O", 0.7894, 0.3782, 0.1963], ["Be", 0.7676, 0.561, 0.6731], ["Be", 0.3636, 0.7422, 0.6572], ["O", 0.0981, 0.9007, 0.044], ["Be", 0.856, 0.4198, 0.8468], ["O", 0.5235, 0.43, 0.4693], ["O", 0.9568, 0.5188, 0.8677], ["Be", 0.0731, 0.4564, 0.8156], ["Be", 0.1525, 0.4796, 0.5944], ["Be", 0.7404, 0.8195, 0.7691], ["Be", 0.0147, 0.5185, 0.2569], ["O", 0.79, 0.133, 0.7795], ["Be", 0.5658, 0.6537, 0.5567], ["Be", 0.8665, 0.3457, 0.0754], ["O", 0.8158, 0.8509, 0.6336], ["O", 0.3206, 0.0863, 0.2908], ["O", 0.4537, 0.4145, 0.7118], ["O", 0.2664, 0.2422, 0.7179], ["Be", 0.5026, 0.5424, 0.7471], ["Be", 0.8972, 0.0462, 0.0614], ["O", 0.1868, 0.1291, 0.9692], ["Be", 0.8165, 0.5233, 0.2626], ["O", 0.244, 0.0267, 0.5951], ["O", 0.3193, 0.5485, 0.9511], ["O", 0.944, 0.7218, 0.9766], ["O", 0.8729, 0.6172, 0.571], ["O", 0.3924, 0.8899, 0.6682], ["O", 0.6303, 0.2736, 0.6375], ["O", 0.1477, 0.2446, 0.2533], ["Be", 0.0072, 0.9177, 0.4226], ["O", 0.9254, 0.2179, 0.3339], ["Be", 0.5127, 0.944, 0.734], ["O", 0.4721, 0.9675, 0.9006], ["Be", 0.1364, 0.7244, 0.54], ["O", 0.4283, 0.6873, 0.5279], ["O", 0.3738, 0.9359, 0.1353], ["Be", 0.0993, 0.2915, 0.9976], ["Be", 0.9084, 0.0691, 0.2862], ["O", 0.6169, 0.5541, 0.6445], ["O", 0.278, 0.4535, 0.4992], ["Be", 0.8723, 0.6201, 0.0553], ["Be", 0.5014, 0.0986, 0.9412], ["O", 0.3827, 0.3127, 0.9146], ["O", 0.2152, 0.7718, 0.6473], ["O", 0.6501, 0.7406, 0.4907], ["O", 0.3499, 0.3162, 0.3259], ["Be", 0.2004, 0.748, 0.2398], ["Be", 0.896, 0.3635, 0.6179], ["O", 0.81, 0.4284, 0.7131], ["Be", 0.5091, 0.2864, 0.9872], ["Be", 0.6551, 0.3323, 0.1724], ["O", 0.2276, 0.342, 0.0657], ["Be", 0.6519, 0.454, 0.4048], ["O", 0.2769, 0.6771, 0.343], ["O", 0.0188, 0.4143, 0.5821], ["O", 0.3941, 0.6471, 0.7623], ["Be", 0.9747, 0.5233, 0.4955], ["O", 0.997, 0.7397, 0.7392], ["O", 0.5452, 0.0047, 0.2649], ["Be", 0.2099, 0.5448, 0.3922], ["Si", 0.4568, 0.8796, 0.0229], ["O", 0.9489, 0.9108, 0.2967], ["Be", 0.6239, 0.5012, 0.0108], ["Be", 0.3032, 0.2109, 0.008], ["O", 0.9931, 0.0783, 0.1652], ["Be", 0.8743, 0.8405, 0.979], ["O", 0.6917, 0.5623, 0.326], ["Be", 0.9487, 0.1743, 0.4649], ["O", 0.1921, 0.2001, 0.4826], ["O", 0.0225, 0.8068, 0.5112], ["O", 0.7727, 0.0426, 0.2808], ["O", 0.9262, 0.4737, 0.362], ["Be", 0.5428, 0.1662, 0.5731], ["O", 0.7656, 0.091, 0.0073], ["O", 0.5093, 0.7431, 0.2919], ["O", 0.4146, 0.2304, 0.5318], ["O", 0.1505, 0.4883, 0.2707], ["Be", 0.0614, 0.9373, 0.1927], ["Si", 0.251, 0.2043, 0.3446], ["Be", 0.2568, 0.5963, 0.8135], ["O", 0.9209, 0.58, 0.1745], ["O", 0.8078, 0.3308, 0.9462], ["O", 0.1735, 0.6944, 0.1148], ["Si", 0.6426, 0.1054, 0.314], ["Be", 0.9037, 0.1554, 0.6912], ["Be", 0.7223, 0.2472, 0.5233], ["O", 0.5932, 0.1993, 0.8933], ["O", 0.5624, 0.5688, 0.8923], ["Be", 0.6922, 0.6282, 0.8939], ["Be", 0.2972, 0.9453, 0.2818], ["Be", 0.0928, 0.7532, 0.0125], ["Be", 0.6354, 0.1704, 0.745], ["O", 0.8648, 0.2244, 0.5728], ["O", 0.7821, 0.8946, 0.8849], ["O", 0.1629, 0.93, 0.8143], ["Be", 0.8492, 0.345, 0.3381], ["Be", 0.8306, 0.0343, 0.873], ["Be", 0.2908, 0.1799, 0.5917], ["Si", 0.3922, 0.3643, 0.4631], ["O", 0.3604, 0.8881, 0.4131], ["O", 0.4325, 0.1562, 0.059], ["Si", 0.9221, 0.7521, 0.6103], ["O", 0.0108, 0.0485, 0.4761], ["Be", 0.0175, 0.216, 0.2078], ["O", 0.7431, 0.3563, 0.4369], ["Be", 0.591, 0.8584, 0.2306], ["Be", 0.3495, 0.9457, 0.5416], ["O", 0.7781, 0.6698, 0.7917], ["Be", 0.5669, 0.4028, 0.6227], ["Be", 0.7167, 0.9469, 0.0259], ["Si", 0.1115, 0.0046, 0.937], ["O", 0.7396, 0.5847, 0.0163], ["O", 0.1106, 0.594, 0.496], ["Be", 0.2513, 0.928, 0.7004], ["O", 0.576, 0.3856, 0.0671], ["Be", 0.4344, 0.6364, 0.9056], ["O", 0.6122, 0.841, 0.7151], ["Be", 0.367, 0.324, 0.7703], ["O", 0.0852, 0.3248, 0.8613], ["Be", 0.133, 0.2327, 0.763], ["O", 0.9672, 0.0384, 0.9231], ["O", 0.543, 0.076, 0.6863], ["O", 0.0455, 0.1462, 0.6918], ["O", 0.6406, 0.1322, 0.4627], ["O", 0.1781, 0.7074, 0.8892], ["O", 0.8396, 0.91, 0.0952], ["O", 0.1778, 0.5103, 0.7358], ["Be", 0.1129, 0.0929, 0.567]]}, "run_times": ["r²SCAN and HSE06 on the channel in our DFT code, 2 runs (3 to 12 atoms): 22 to 28 s each on 16 vCPUs (AMD EPYC, Intel Xeon).", "melt, quench and vibrations of the glass with PET-MAD, 6 runs (145 atoms): 2,583 to 5,007 s each on 4 vCPUs (AMD EPYC).", "r²SCAN relaxation of the glass in our DFT code, 6 runs (145 atoms): 66 to 202 s each on 16 vCPUs (AMD EPYC).", "levels of the glass in our DFT code, once with HSE06 and twice with dielectric-dependent PBE0, 6 runs (145 atoms): 202 to 421 s each on 16 vCPUs (AMD EPYC, Intel Xeon).", "melt and quench of the film with PET-MAD, 16 runs (172 atoms): 2,074 to 4,682 s each on 4 vCPUs (AMD EPYC).", "relaxation of the sheet on the film with PET-MAD and D3, 16 runs (208 atoms): 339 to 946 s each on 4 vCPUs (AMD EPYC).", "r²SCAN+rVV10 relaxation of the stack in our DFT code, 16 runs (208 atoms): 47 to 109 s each on 16 vCPUs (AMD EPYC, Intel Xeon)."]}